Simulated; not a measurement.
{"formula": "K3GdAs2S8", "space_group": "C2/c", "property": "band gap", "method": {"name": "HSE06, without phonons or spin–orbit coupling", "program": "dft", "known_error": "In our tests on 150 semiconductors to which it gave 1 to 4 eV, HSE06 missed the measured gap by 0.3 eV on average, and was up to about 1 eV too narrow in ionic ones."}, "notes": ["The least direct gap is taken within one spin.", "HSE06 with spin–orbit coupling isn't set up here for magnets.", "Coordinates of k are in the reciprocal axes of the conventional cell.", "The remaining notes are on the crystal's structure and ground state.", "r²SCAN+rVV10 can choose the wrong magnetic order, or give one to a crystal that really has none."], "caution": "The crystal's structure or ground state is in some doubt; see the notes after the results.", "structure": {"cell": {"a": 10.343, "b": 18.551, "c": 8.746, "beta": 116.52}, "sites": [["K", "4a", 0, 0, 0], ["K", "4e", 0, 0.236, 0.25], ["K", "4e", 0, 0.4951, 0.25], ["Gd", "4e", 0, 0.7436, 0.25], ["As", "8f", 0.2192, 0.3781, 0.1034], ["S", "8f", 0.0122, 0.3568, 0.5186], ["S", "8f", 0.182, 0.1759, 0.65], ["S", "8f", 0.2001, 0.172, 0.0626], ["S", "8f", 0.246, 0.0085, 0.8726]], "relaxed_in": "r²SCAN+rVV10", "starting_structure": "a measured one from the Crystallography Open Database"}, "values": {"band_gap_eV": 2.75, "gap_type": "indirect", "valence_top_at": "zone-boundary point k = (0, 1, 0)", "conduction_bottom_at": "Γ", "least_direct_gap_eV": 2.89, "least_direct_gap_at": "zone-boundary point k = (0, 1, 0)", "band_gap_with_spin_orbit_eV": null}, "ground_state": {"method": "r²SCAN+rVV10", "program": "dft", "energy_above_hull_meV_per_atom": 0, "band_gap_eV": 1.99, "magnetic_order": "ferromagnetic", "kind_of_order_is_decided_in_this_method": false}, "notes_on_the_results": {"notes": ["Both edges belong to the majority spin.", "The remaining notes are on the crystal's structure and ground state.", "The magnetic order is undecided, since the lowest states are too close to rank with confidence."]}, "run_times": {"this_property": ["HSE06 single point (28 atoms, 12 k-points, spin-polarised): 4.7 min on 32 vCPUs (AMD EPYC)."]}}